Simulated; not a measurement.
{"formula": "Ba2MgAg4In3", "space_group": "P-4m2", "property": "optical response and colour of a metal", "method": {"name": "r²SCAN", "program": "dft", "known_error": "In our tests on 21 metals, its reflectance near 633 nm missed the measured one by 4 percentage points in the median, but by 19 to 28 in copper, TiN and AuAl₂, and in an earlier test by 38 in VN."}, "notes": ["The spectrum is that of independent particles, without local fields or spin–orbit coupling. The free electrons' damping isn't calculated, but taken as 0.1 eV. The transitions between bands are smeared by 0.1 eV, and their lifetimes, which would smooth peaks and dips, are left out.", "A reflectance is a flat surface's at normal incidence, and the colour is that of its mirror reflection in daylight. They and ε are means over polarisations. The film is free-standing and has that mean ε, and the sunlight is AM1.5G. The sphere is far smaller than the wavelength, and a value for a range is a mean over photon energy.", "r²SCAN puts the filled d bands of Ag too high, so any transitions from them begin too low, in a true metal by some tenths of an eV.", "The lowest plasmon is taken as the first energy at which ε₁ rises through zero with an ε₂ under 2, or under 5 if that zero is sharp. The strongest peak of energy loss can lie far higher. Over 8 eV ε₁ often grazes zero, so the plasmon can be many eV wide, and another zero could have counted. Its energy hasn't been tested against measurement."], "structure": {"cell": {"a": 4.891, "c": 11.252}, "sites": [["Ba", "2g", 0, 0.5, 0.2573], ["Mg", "1a", 0, 0, 0], ["Ag", "1c", 0.5, 0.5, 0.5], ["Ag", "1d", 0, 0, 0.5], ["Ag", "2g", 0, 0.5, 0.8726], ["In", "1b", 0.5, 0.5, 0], ["In", "2g", 0, 0.5, 0.6226]], "relaxed_in": "r²SCAN", "starting_structure": "a calculated one from the Alexandria database"}, "values": {"unscreened_plasma_energy_of_free_electrons_eV": 4.03, "least_unscreened_plasma_energy_over_polarisations_eV": 3.71, "polarisation_of_plasmon_and_onset": "across c", "lowest_plasmon_eV": 8.82, "interband_onset_eV": null, "reflectance_percent": {"450 nm": 58, "550 nm": 66, "633 nm": 65, "650 nm": 65}, "permittivity_at_633_nm": {"ε1": -9.9, "ε2": 14}, "interband_ε2": {"0.5 eV": 60, "0.75 eV": 42, "1 eV": 35, "1.25 eV": 26, "1.5 eV": 21, "2 eV": 13, "3 eV": 5.4, "5 eV": 4.7}, "plasmonic_quality_−ε1/ε2_at_633_nm": 0.72, "colour_CIELAB": {"L*": 85, "a*": -4, "b*": 7, "C*": 8}, "sunlight_absorbed_by_an_opaque_piece_percent": 33, "daylight_through_a_10_nm_film_percent": 34, "width_of_hyperbolic_range_eV": 0.0, "absorption_of_a_small_sphere_in_water_um2_per_um3": {"400 to 700 nm": 30, "700 to 1350 nm": 5.1}, "mean_interband_ε2_from_800_to_2500_nm": 34}, "ground_state": {"method": "r²SCAN", "program": "dft", "energy_above_hull_meV_per_atom": 68, "magnetic_order": "none"}, "notes_on_the_results": {"notes": ["The free electrons' plasma energy is 4.03 eV (4.2 across c and 3.7 along c). The plasmon is given for light polarised across c, where the crystal conducts best. With the transitions between bands, the lowest plasmon lies at 8.82 eV, where that polarisation's ε₁ rises through zero and ε₂, with the free electrons' part, is 1.1.", "For light polarised across c, the ε₂ of the transitions between bands is already over 1 at 0.3 eV, the lowest energy that is looked at, so no onset is given. A clear window, in which it stays under 1 just above the plasmon, is looked for only where the plasmon lies under 5 eV.", "At 633 nm, by axis, ε is −7.4 + 15i across c and −15 + 12i along c. Depending on the polarisation, it reflects 61% across c and 75% along c, a contrast of 14 points.", "The absorption of a small sphere of it in water has no strong, clear peak between 0.5 and 5 eV, but rises to 87 μm² per μm³ by 5 eV. The sphere's plasmon needs ε₁ near −3.5 and a small ε₂."]}, "run_times": {"this_property": ["r²SCAN single point with independent-particle optics (10 atoms, 256 k-points, 128-point k-mesh for the optics, 160 bands, k·p interpolation between the k-points): 2.2 min on 4 vCPUs (AMD EPYC)."]}}